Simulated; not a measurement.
{"formula": "Ho11In6Ge4", "space_group": "I4/mmm", "property": "Bader charges", "method": {"name": "r²SCAN, with Bader's analysis of the density", "program": "our DFT code", "known_error": "In our tests on ten compounds of lanthanides with 4f in the core, our DFT code's charge on the lanthanide was 0.03 to 0.08 e higher than VASP's, and no other element's differed by more."}, "notes": ["Sites are numbered by element in the order of the structure's list, and are given only where an element's atoms differ by 0.05 e or more.", "A Bader charge is not an oxidation state: in a salt it's usually smaller, and in an alloy it also counts how the atoms share the space.", "Our own script averages the atoms' charges, and gives any maximum of the density on a bond between two like atoms of a non-metal or metalloid to those atoms.", "Electrons between the atoms, as in an electride, count as an atom's unless the density has a maximum there.", "The remaining notes are on the crystal's structure and ground state.", "Ho is calculated as trivalent, with its 4f electrons held in the core, so their moment and levels are left out. Its PAW file is pslibrary's, regenerated with an added f projector that was set by agreement with VASP."], "values": {"mean_charges_e": {"Ho": 1.44, "In": -1.27, "Ge": -2.05}, "charges_of_unlike_sites_e": {"Ho1": 1.44, "Ho2": 1.49, "Ho3": 1.46, "Ho4": 1.4, "In1": -0.85, "In2": -1.48, "Ge1": -2.07, "Ge2": -2.11, "Ge3": -2.01}, "mean_basin_volumes_Å3": {"Ho": 18.6, "In": 31.9, "Ge": 32.3}}, "structure": {"cell": {"a": 11.408, "c": 16.15}, "sites": [["Ho", "4e", 0, 0, 0.3322], ["Ho", "8h", 0.1684, 0.1684, 0], ["Ho", "16n", 0, 0.25, 0.1873], ["Ho", "16n", 0, 0.3457, 0.399], ["In", "8h", 0.3715, 0.3715, 0], ["In", "16m", 0.2063, 0.2063, 0.3295], ["Ge", "4d", 0, 0.5, 0.25], ["Ge", "4e", 0, 0, 0.1221], ["Ge", "8i", 0.3465, 0, 0]], "relaxed_in": "r²SCAN", "starting_structure": "a calculated one from the Materials Project"}, "ground_state": {"method": "r²SCAN", "program": "our DFT code", "energy_above_hull_meV_per_atom": 0, "magnetic_order_without_4f_moments": "none"}, "run_times": {"this_property": ["Our DFT code, r²SCAN single point with Bader charges (42 atoms, 5×5×5 k-mesh): 59 s on 16 vCPUs (AMD EPYC)."]}}